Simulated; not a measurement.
{"formula": "CuCrO2", "space_group": "P6_3/mmc", "property": "orbital make-up of the electronic states", "method": {"name": "r²SCAN+U (U = 1 eV on Cr), with Löwdin's projections of the states", "program": "our DFT code", "known_error": "In our tests on eleven compounds of Cr to Ni, VASP's U, which acts on other orbitals than our DFT code's, gave the d states 1 to 9 points more of the valence edge, in one made the lowest empty state another band's, and moved the d states' centre up by up to 0.4 eV and the anion's p down by up to 0.6 in the five where those were compared, while another choice of orbitals often changes a share by 10 to 60% of itself."}, "notes": ["Our DFT code projects the states on free atoms' orbitals, made orthogonal by Löwdin's method, and our own script averages over energy, so counts and shares are approximate.", "A shell's centre is the mean energy of the middle 80% of its filled states, over all its element's atoms, and its marks are the means around their 10% and 90% points. Its count includes its share of the bonds, so a formally empty shell has one too.", "What a shell has below the lowest energy that is counted, as in the 2s bands of N, O and F, is left out, so its count can be short.", "Energies are from the valence-band top, and states are counted down to −12 eV. A shell may have gaps between its marks, so its centre is a mean and needn't be a level. Weight in a distant band can pull a mark far out, and the centre too.", "The U lowers the filled states of the shell that it acts on and raises the empty ones, so these figures depend on its size.", "The shares of the highest filled and the lowest empty state are means over any states that are degenerate with them. Those within 0.3 eV can differ, since a flatter band nearby can outweigh that state.", "The rest of the states lies in shells that aren't named, such as most elements' outer s, or in no orbital, as between the atoms. Most metals' empty p shells aren't projected on, so their neighbours' counts and shares take in part of that weight.", "The remaining notes are on the crystal's structure and ground state.", "In our tests on oxides, the gap in r²SCAN with a U missed measured ones by 0.5 eV on average, and was about as often too wide as too narrow.", "r²SCAN+U can choose the wrong magnetic order, or give one to a crystal that really has none."], "caution": "The crystal's structure or ground state is in some doubt; see the notes after the results.", "structure": {"cell": {"a": 2.972, "c": 11.398}, "sites": [["Cu", "2c", "1/3", "2/3", 0.25], ["Cr", "2a", 0, 0, 0], ["O", "4f", "1/3", "2/3", 0.0888]], "relaxed_in": "r²SCAN+U (U = 1 eV on Cr)", "starting_structure": "a measured one from the Crystallography Open Database"}, "values": {"filled_shells": {"Cu 3d": {"electrons_per_atom": 9.6, "centre_eV": -1.6, "lower_mark_eV": -3.6, "upper_mark_eV": -0.7}, "Cr 3d": {"electrons_per_atom": 4.1, "centre_eV": -3.01, "lower_mark_eV": -6.5, "upper_mark_eV": -1.0}, "O 2p": {"electrons_per_atom": 5.1, "centre_eV": -4.9, "lower_mark_eV": -6.8, "upper_mark_eV": -2.0}}, "shares_within_0.3_eV_of_the_valence_band_top_percent": {"Cu 3d": 69, "O 2p": 13, "Cr 3d": 6, "the rest": 12}, "shares_within_0.3_eV_of_the_conduction_band_bottom_percent": {"Cr 3d": 50, "Cu 3d": 9, "O 2p": 9, "the rest": 32}, "shares_of_the_highest_filled_state_percent": {"Cu 3d": 64, "O 2p": 16, "Cr 3d": 9, "the rest": 11}, "shares_of_the_lowest_empty_state_percent": {"Cr 3d": 49, "Cu 3d": 11, "O 2p": 6, "the rest": 34}}, "ground_state": {"method": "r²SCAN+U", "program": "our DFT code", "energy_above_hull_meV_per_atom": 0, "magnetic_order": "antiferromagnetic"}, "notes_on_the_results": {"notes": ["The remaining notes are on the crystal's structure and ground state.", "In its magnetic order, a distortion strains the crystal by up to 0.3% and shifts atoms by up to 0.01 Å, which is averaged out in the structure that is given."]}, "run_times": {"this_property": ["Our DFT code, r²SCAN+U single point with density of states (32 atoms, 75 k-points, 550-point k-mesh for the density of states, spin-polarised): 99 s on 16 vCPUs (AMD EPYC)."]}}